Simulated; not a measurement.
{"formula": "VFeCoRh", "space_group": "I-4m2", "property": "magnetocrystalline anisotropy and orbital moments", "method": {"name": "r²SCAN with spin–orbit coupling, in the projected form, by second variation, summed by tetrahedra", "program": "dft", "known_error": "On 20 ferromagnetic metals in our tests, given their measured structures and orders, it had the measured easy direction for 16 and the anisotropy constant within a factor of two for 10, but another order can reverse its sign. r²SCAN has no unique form for spins that can tilt. On 60 random magnets with small cells, in the DFT code but with smearing, older PAW data and coarser k-meshes, the spin–orbit part in its multicollinear form, which we trust less, differed from the projected form's by a median of 21%, and had the other sign for 6. In the projected form, second variation came within 10% of self-consistent runs for 56 of the 58 of those that had both."}, "notes": ["In the calculated order, spins are opposed in all of the Fe–V pairs at 2.59 Å and in none of the Co–Fe pairs at 2.62 Å. The real crystal's pattern can be another.", "The anisotropy field is 2K/M, the magnetic hardness is √(K/μ₀M²), and the bound on the energy product is for a coercivity as large as that field.", "The anisotropy is for 0 K, and includes the dipolar energy. We haven't tested the orbital moments against measurements.", "The remaining notes are on the crystal's structure and ground state.", "r²SCAN puts the magnetic metals Cr, Fe and Co too low in energy beside many of their compounds, so one that has been made can seem unstable, most of all where that element is among its competing phases.", "r²SCAN can give a metal moments that are too large, or that the real one lacks, and can choose the wrong order."], "caution": "Some of these results are doubtful; see the notes after them.", "structure": {"cell": {"a": 3.668, "c": 7.465}, "sites": [["V", "2a", 0, 0, 0], ["Fe", "2b", 0, 0, 0.5], ["Co", "2c", 0, 0.5, 0.25], ["Rh", "2d", 0, 0.5, 0.75]], "relaxed_in": "r²SCAN", "starting_structure": "a calculated one from the Alexandria database"}, "values": {"anisotropy_constant_MJ_per_m3": 0.31, "anisotropy_energy_meV_per_magnetic_atom": 0.032, "easy_axis": "c", "direction_is_clear_of_the_k_point_error": true, "anisotropy_field_T": 1.0, "magnetic_hardness_parameter": 0.8, "bound_on_the_energy_product_kJ_per_m3": 118, "spin_magnetisation_T": 0.77, "orbital_moments_μB": {"spins along c": {"V": -0.017, "Fe": 0.054, "Co": 0.079, "Rh": 0.034}, "spins along a": {"V": -0.019, "Fe": 0.057, "Co": 0.074, "Rh": 0.026}}}, "ground_state": {"method": "r²SCAN", "program": "dft", "energy_above_hull_meV_per_atom": 162, "magnetic_order": "ferrimagnetic"}, "notes_on_the_results": {"notes": ["Spin–orbit coupling is added to the collinear state by second variation. In r²SCAN the spin moments within atomic spheres are V −1.34, Fe 2.88, Co 1.82, Rh 0.37 μB. The magnetic atoms are taken to be those of V, Fe and Co.", "The easy axis is c. Spins at right angles to it, along a, cost 0.0319 meV per magnetic atom more, so K = 0.305 MJ/m³, to within about 0.084 from the k-points and how they are summed.", "In meV per magnetic atom, the energy along a less that along c is made of +0.0152 from spin–orbit coupling in second variation with smearing, −0.0003 from removing the smearing and +0.0170 from the dipolar fields between the atoms (without a sample's shape). Half the change in each element's spin–orbit energy is V −0.0144, Fe −0.0153, Co +0.0536, Rh −0.0107. That splits what two elements cause together equally between them, and would add up to the first part if second order were exact.", "Orbital moments are means over a site's atoms, projected on orthogonalised (Löwdin) atomic orbitals, in second variation, and positive where parallel to the atom's spin.", "The elements' parts nearly cancel, so second variation may be far off a self-consistent result.", "The dipolar part is summed over the spin density of the run without spin–orbit coupling. It leaves out each atom's field on itself, taking an atom to be all the points that lie nearest to it. With touching spheres as the atoms, it would be +0.0169 meV per magnetic atom, in place of +0.0170.", "In its projected form, r²SCAN sees the spin density only along the direction that is being tested, so a tilt of the spins away from that direction has no exchange field.", "The finest k-mesh has 23,328 points. The directions' energies are summed on it by tetrahedra, which have no smearing but converge more slowly with the k-mesh. The density, the spin and orbital moments and the elements' shares have a Gaussian smearing of 0.1 eV. The PAW data and the cutoff, of 561 eV, are the defaults of the DFT code."]}, "run_times": {"this_property": ["r²SCAN single point (4 atoms, 864 k-points, spin-polarised): 20 s on 4 vCPUs (Intel Xeon).", "NumPy and SciPy, dipolar sum over the spin density: 2 s on 4 vCPUs (Intel Xeon).", "r²SCAN single point with force-theorem magnetic anisotropy, continued from the converged state, 2 runs (4 atoms, 864 k-points, spin-polarised): 2.2 min (6,912-point k-mesh for the non-self-consistent bands) and 5.2 min (23,328-point k-mesh for the non-self-consistent bands) on 4 vCPUs (Intel Xeon).", "Together these used 31 vCPU-minutes."]}}